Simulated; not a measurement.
{"formula": "Ce3NpO8", "space_group": "R-3m", "property": "magnetic ground state among collinear orders", "method": {"name": "r²SCAN", "program": "dft", "known_error": "On compounds of Ce, Yb and the actinides in our tests, it told rightly whether a magnet has a net moment or is an antiferromagnet in 29 of 41, and gave moments to 30 of 43 that have no magnetic order."}, "notes": ["The moments are spins alone, and a site's is that within a sphere whose radius is about 0.4 of its atom's shortest bond.", "A label such as Ce2 counts that element's sites, in the structure's order.", "The values with spin–orbit coupling rest on a further run, with no atom moved and the spins started along c. All the others leave it out. A small change in an actinide's spin doesn't show that the coupling matters little.", "A partly filled 5f shell has several states in r²SCAN, and a calculation can end in one that is up to 0.1 eV per atom above the lowest, with another gap and another ranking of the magnetic orders.", "The moments on neptunium are the spins alone, without the orbital moment, which opposes the spin and is usually as large or larger. The real moments on neptunium, and their order, may be quite different, or they may vanish.", "r²SCAN puts the filled 5f levels of neptunium too high and the empty ones too low, so the real gap may be much wider than r²SCAN's, as it was by 1.5 to 2 eV in our tests of three dioxides.", "The ground state's two gaps alone don't show whether spin–orbit coupling has inverted the bands.", "With spin–orbit coupling a gap in r²SCAN is usually too narrow, unless the bands are inverted, so it needn't be nearer the real one than the gap without."], "caution": "Some of these results are doubtful; see the notes after them.", "structure": {"cell": {"a": 3.845, "c": 37.599}, "sites": [["Ce", "3a", 0, 0, 0], ["Ce", "6c", 0, 0, 0.2498], ["Np", "3b", 0, 0, 0.5], ["O", "6c", 0, 0, 0.0627], ["O", "6c", 0, 0, 0.1868], ["O", "6c", 0, 0, 0.3125], ["O", "6c", 0, 0, 0.4383]], "relaxed_in": "r²SCAN", "starting_structure": "a calculated one, made by putting other elements into a structure from the Materials Project or the Crystallography Open Database and relaxing it with the learned potential PET-OMat"}, "values": {"magnetic_order": "ferromagnetic", "kind_of_order_is_decided_in_this_method": false, "net_moment_μB_per_formula_unit": 3.0, "magnetisation_T": 0.22, "site_moments_μB": {"Ce2": 0.07, "Np": 2.59}, "with_spin_orbit": {"sizes_of_spin_moments_μB": {"Np": 2.44}, "net_spin_moment_μB_per_formula_unit": 2.84}, "without_it_on_the_same_k_points": {"sizes_of_spin_moments_μB": {"Np": 2.59}, "net_spin_moment_μB_per_formula_unit": 3.0}, "list_of_orders": [{"order": "spins opposed in none of the Np–Np pairs at 3.84 Å, none at 6.66 Å and all at 12.73 Å", "energy_meV_per_magnetic_atom": -0.1}, {"order": "parallel spins", "energy_meV_per_magnetic_atom": 0}, {"order": "spins opposed in 1/3 of the Np–Np pairs at 3.84 Å, 2/3 at 6.66 Å and 1/6 at 12.73 Å", "energy_meV_per_magnetic_atom": 5.4}, {"order": "spins opposed in 2/3 of the Np–Np pairs at 3.84 Å, 2/3 at 6.66 Å and 1/3 at 12.73 Å", "energy_meV_per_magnetic_atom": 10.3}]}, "ground_state": {"method": "r²SCAN", "program": "dft", "energy_above_hull_meV_per_atom": 1}, "notes_on_the_results": {"notes": ["By their coarse meshes of k-points, the list's energies can be several meV off.", "The magnetic order is undecided, since the lowest states are too close to rank with confidence. One of them has opposed spins and no net moment, and the values are for another.", "This is the lowest state found from seven collinear starts. The list's distances and energies, per Np, are from rougher runs with fewer k-points, on the structure relaxed from parallel spins. With the full k-points, and relaxed only where that promised a gain, the best other state lies within 0.1 meV per Np of it. The list leaves out further states, from +10.3 up."]}}